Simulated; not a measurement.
{"formula": "Ba3P2Se8", "space_group": "P2_1/c", "property": "orbital make-up of the electronic states", "method": {"name": "r²SCAN+rVV10, with Löwdin's projections of the states", "program": "our DFT code", "known_error": "In our tests on 61 crystals, our DFT code and VASP agreed within 0.05 eV on a centre and 1 point on a share nine times in ten, but another choice of orbitals often changes a share by 10 to 60% of itself, and typically moves a centre by 0.1 eV, or by 0.3 for an early metal's d and 0.7 for a metal's p."}, "notes": ["Our DFT code projects the states on free atoms' orbitals, made orthogonal by Löwdin's method, and our own script averages over energy, so counts and shares are approximate.", "A shell's centre is the mean energy of the middle 80% of its filled states, over all its element's atoms, and its marks are the means around their 10% and 90% points. Its count includes its share of the bonds, so a formally empty shell has one too.", "Energies are from the valence-band top, and states are counted down to −17 eV. A shell may have gaps between its marks, so its centre is a mean and needn't be a level. Weight in a distant band can pull a mark far out, and the centre too.", "The shares of the highest filled and the lowest empty state are means over any states that are degenerate with them. Those within 0.3 eV can differ, since a flatter band nearby can outweigh that state.", "The rest of the states lies in shells that aren't named, such as most elements' outer s, or in no orbital, as between the atoms. Most metals' empty p shells aren't projected on, so their neighbours' counts and shares take in part of that weight.", "The empty d shell of Ba is projected on for the shares, and not for the counts.", "The d shell of Ba is wide enough to take in part of the neighbours' states, so its weight in the filled states can be too high.", "These states are calculated without spin–orbit coupling, which would split Ba 5p and Se 4p.", "The remaining notes are on the crystal's structure and ground state.", "The gap in r²SCAN+rVV10 is typically 20 to 30% too narrow, by our tests."], "caution": "The crystal's structure or ground state is in some doubt; see the notes after the results.", "values": {"filled_shells": {"Ba 5p": {"electrons_per_atom": 6.0, "centre_eV": -12.63, "lower_mark_eV": -13.2, "upper_mark_eV": -12.1}, "P 3p": {"electrons_per_atom": 3.0, "centre_eV": null, "lower_mark_eV": null, "upper_mark_eV": -3.9}, "Se 4p": {"electrons_per_atom": 4.8, "centre_eV": -2.08, "lower_mark_eV": -5.5, "upper_mark_eV": -0.6}}, "shares_within_0.3_eV_of_the_valence_band_top_percent": {"Se 4p": 93, "Ba 5d": 4, "the rest": 2}, "shares_within_0.3_eV_of_the_conduction_band_bottom_percent": {"Se 4p": 53, "Ba 5d": 8, "P 3p": 2, "the rest": 37}, "shares_of_the_highest_filled_state_percent": {"Se 4p": 97, "Ba 5d": 2, "the rest": 2}, "shares_of_the_lowest_empty_state_percent": {"Se 4p": 55, "Ba 5d": 9, "P 3p": 1, "the rest": 36}}, "structure": {"cell": {"a": 18.019, "b": 6.888, "c": 12.241, "beta": 89.69}, "sites": [["Ba", "4e", 0.0783, 0.0083, 0.1478], ["Ba", "4e", 0.2545, 0.0682, 0.4719], ["Ba", "4e", 0.4231, 0.516, 0.3271], ["P", "4e", 0.1389, 0.5459, 0.3326], ["P", "4e", 0.3619, 0.0206, 0.1673], ["Se", "4e", 0.0695, 0.716, 0.8975], ["Se", "4e", 0.0908, 0.2309, 0.8927], ["Se", "4e", 0.1248, 0.5472, 0.1537], ["Se", "4e", 0.2486, 0.5856, 0.409], ["Se", "4e", 0.2513, 0.1429, 0.2005], ["Se", "4e", 0.3781, 0.7345, 0.0913], ["Se", "4e", 0.4199, 0.0098, 0.326], ["Se", "4e", 0.421, 0.2345, 0.0646]], "relaxed_in": "r²SCAN+rVV10", "starting_structure": "a calculated one from the Materials Project"}, "ground_state": {"method": "r²SCAN+rVV10", "program": "our DFT code", "energy_above_hull_meV_per_atom": 7, "magnetic_order": "none"}, "notes_on_the_results": {"notes": ["Part of P 3p lies far down, among the s bands, which pull its lower mark down to −13.0 eV, and can pull its centre too, which comes out at −6.59 eV, so neither is given as a value.", "The highest energy at which Ba 5p holds most of the states is −11.97 eV, with no empty range between that and the next filled states.", "The remaining notes are on the crystal's structure and ground state.", "Learned potentials relaxed some other structures of this formula and put them higher, and DFT didn't calculate them, so one may still be lower."]}, "run_times": {"this_property": ["Our DFT code, r²SCAN+rVV10 single point with density of states, 2 runs (52 atoms, 36 k-points, 120-point k-mesh for the density of states): 8.5 to 9.0 min each on 16 vCPUs (AMD EPYC).", "Of these, the runs added for the analysis of the shells (methods run: r²SCAN+rVV10) used 2.4 vCPU-hours.", "Of these, the runs added for the analysis of the band edges (methods run: r²SCAN+rVV10) used 2.3 vCPU-hours.", "A calculation may also rest on runs that weren't added for it."]}}